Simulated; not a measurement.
{"formula": "LaNbO4", "space_group": "C2/c", "property": "point defect", "of": {"defect": "Cl on O's site", "site": ["O", "8f", 0.2386, 0.4665, 0.179]}, "method": {"name": "r²SCAN supercell at one k-point, searched from several starting structures in PBEsol, relaxed in VASP, given its energies by single points in our DFT code, corrected for its size, and set against HSE06's band edges", "program": "VASP 6.6.1 for the supercells' structures, with our DFT code for their energies, our DFT code for the band edges and the permittivity, and pydefect 0.10.1 for the correction", "known_error": "Twenty donors' levels were 0.15 eV from measured ones on average, but the seven deeper than 0.1 eV were 0.4 off and the worst 1.4; formation energies were 0.5 eV off for Schottky and Frenkel pairs, nearly all in halides, and a like calculation of neutral oxygen vacancies was 0.8 eV off. All those tests but the oxygen vacancies' had VASP's energies for the supercells, and not our DFT code's. The cells weren't relaxed again in our DFT code, which would usually change the energies only slightly. A capture's relaxation and emission peak are more sensitive to that."}, "notes": ["Charges from +1 to −1 were calculated, in a supercell of 60 atoms whose images lie 10.3 Å apart. There, at one mean-value k-point, away from Γ, VASP relaxed nine defect structures with PBEsol, and then, with r²SCAN, the best at each charge that the defect held. A relaxation stops, often at its first step in the second functional, once it is predicted to gain under 4 meV more in the first or 8 meV in the second, and that gain is counted. One that runs out of steps may have up to 50 meV left. The size correction (after Kumagai and Oba) uses a static permittivity of 14 to 41 by axis. Of two sites it is on the one that is lowest at a charge of +1, by 0.03 eV in PBEsol. Its other charges were started only there, and on another site its levels may differ.", "Only the nearest neighbours are listed, so longer bonds may be left out. In such a compound of Nb, HSE06's gap may be too wide as well as too narrow, and the levels' depths err with it. The edges' error also passes into the formation energies of charged states, and of those with a shallow or localised carrier.", "The remaining notes are on the crystal's structure and ground state.", "In a wide-gap oxide of Ti, V, Nb, Ta, Mo or W, the gap in r²SCAN is typically 0 to 15% below the measured edge of absorption, by our tests."], "structure": {"cell": {"a": 7.401, "b": 11.563, "c": 5.241, "beta": 131.53}, "sites": [["La", "4e", 0, 0.1287, 0.25], ["Nb", "4e", 0, 0.6069, 0.25], ["O", "8f", 0.1497, 0.2949, 0.6602], ["O", "8f", 0.2386, 0.4665, 0.179]], "relaxed_in": "r²SCAN", "starting_structure": "a measured one from the Crystallography Open Database"}, "values": {"host_band_gap_eV": 5.37, "stable_charges": [1, 0], "further_charges_may_be_stable": true, "transition_levels": [{"charges": "+1/0", "above_valence_band_eV": 3.97, "below_conduction_band_eV": 1.4, "kind": "electron localised at the defect"}], "formation_energy_with_fermi_level_at_valence_band_top_eV": {"+1": -1.99, "0": 1.98, "-1": 7.79}, "formation_energy_with_fermi_level_in_mid_gap_eV": 0.69, "growth_for_these_energies": {"favours_the_defect": "most", "chemical_potentials_from_elements_at_0_K_eV": {"Cl": -2.13, "O": -3.69}, "in_equilibrium_with": ["solid LaCl₃ from the Materials Project", "solid LaNb₃O₆ from our own calculations"]}, "unpaired_electrons": {"+1": 0, "0": 1}, "capture_of_a_carrier": {"charge_before": 0, "captures": "hole", "zero_phonon_line_eV": 3.97, "relaxation_energy_eV": 0.95, "mean_phonon_energy_meV": 71, "huang_rhys_factor": 13.3, "classical_barrier_to_nonradiative_capture_eV": 2.41, "emission_peak_if_radiative_eV": 3.02, "emission_width_at_300_K_eV": 0.65}}, "ground_state": {"method": "r²SCAN", "program": "our DFT code", "energy_above_hull_meV_per_atom": 0, "magnetic_order": "none"}, "notes_on_the_results": {"notes": ["Aligned by the mean electrostatic potential, HSE06's valence-band top lies 0.69 eV below r²SCAN's, and its conduction-band bottom 0.39 eV above r²SCAN's, whose gap is 4.29 eV with the supercell's settings. Unless it is said below, a deep level stays put while those edges move, so its depth changes by that edge's shift.", "The formation energies and levels are from single points in our DFT code with r²SCAN, at the same k-point, on the structures that VASP relaxed: the perfect cell's and the defect's at charges of +1, 0 and −1, and also as the trapped electron distorts it. The elements' energies are our DFT code's too, as the chemical potentials are. The structures, the spins, the orbitals that decide which states count and the relaxation that follows a capture are VASP's. So are r²SCAN's own gap and band edges above, and the energy by which the perfect crystal traps a carrier, which therefore compares only roughly with the energies here.", "At the level (+1/0) the electron is localised on a single Nb (one with 1 Cl and 4 O neighbours). Its energy is taken from the orbital that it fills, in the distorted cell with that orbital empty, since r²SCAN would spread it out, and moves with the conduction-band bottom from r²SCAN to HSE06. It isn't known whether the defect can turn negative, since no starting structure put a second electron into the first one's distortion.", "At a charge of +1, it has 2 Nb at 2.52 to 2.87 Å, 2 La at 2.78 to 2.81 Å and 7 O at 2.82 to 3.04 Å, where O had 2 Nb at 1.91 to 2.60 Å, 2 La at 2.50 to 2.54 Å and 7 O at 2.73 to 3.10 Å, and lies 0.3 Å off the site, and one Nb atom has moved 1.0 Å away from the defect's site. At a charge of 0 the defect has the localised electron. 75% of its orbital is on one Nb, with 7% on one O nearby. The Nb's 4 bonds to O, of 1.86 to 1.99 Å, lengthen by between 0.01 and 0.14 Å, and its bond to Cl, of 2.52 Å, shortens by 0.05 Å.", "At a charge of −1 it or the atoms near it can rearrange, but the best such structure that was found misses being stable by 0.45 eV where it comes nearest: it has 1 Nb at 2.43 Å, 5 O at 2.67 to 2.93 Å and 3 La at 2.68 to 2.88 Å, where O had 1 Nb at 1.91 Å, 2 La at 2.50 to 2.54 Å and 2 O at 2.73 to 3.10 Å, and lies 1.3 Å off the site.", "At a charge of 0 the defect can capture a hole from the valence-band top, which frees 3.97 eV. The atoms then move, by 2.7 amu^½ Å in mass-weighted distance, and give 0.95 eV to phonons, so the emission peaks at 3.02 eV. Of that relaxation, 0.35 eV is the correction for the cell's size, mostly for the ions' polarisation beyond it. The motion and its forces are only those within the cell. By the forces that set off that motion, the phonons' mean energy is 71 meV, and so the Huang–Rhys factor is 13. That makes the band 0.61 eV wide at half its height in the cold, and 0.65 eV at 300 K. The two states' parabolas cross 2.4 eV up, which is the classical barrier to capture without light. Any error in HSE06's gap passes into these energies. Stiff modes rule the phonons' mean energy, so the Huang–Rhys factor is a lower bound. The hole is taken from its band's edge, though by this method it first traps itself in this crystal, by 0.47 eV, which would lower the zero-phonon line by as much. In our tests in GaN, this method's emission peaks were 0.15 to 0.9 eV too low.", "By this method an electron also traps itself in the perfect crystal, by 0.70 eV, so no more than the rest of its depth binds it to the defect.", "Cl₂ and O₂ are taken as no richer than at 1000 K and 1 bar, and all else is at 0 K. With the Fermi level less than 1.99 eV above the valence-band top its energy is below zero, so it would form until it had pushed the Fermi level back."]}, "run_times": {"this_property": ["Our DFT code, r²SCAN single point, 6 runs: from 9 s (12 atoms, 60 k-points) to 41 s (60 atoms, 1 k-point) on 4 vCPUs, summing to 2.3 min.", "Our DFT code, HSE06 single point with band energies (12 atoms, 32 k-points, bands at 6 k-points): 83 s on 16 vCPUs (AMD EPYC).", "Our DFT code, r²SCAN single point with band energies, 2 runs (12 atoms, 128 k-points): 12 s (bands at 4 k-points) and 19 s (bands at 15 k-points) on 4 vCPUs.", "Our DFT code, r²SCAN DFPT Γ-point phonons, permittivity and Born charges with their ground state (12 atoms, 60 k-points, further k-points of its own for the field's response): 13 s on 16 vCPUs (AMD EPYC).", "Our DFT code, r²SCAN DFPT Γ-point phonons with their ground state (12 atoms, 224 k-points): 48 s on 16 vCPUs (Intel Xeon).", "pydefect, finite-size charge corrections, 15 runs: 2 to 4 s each on 4 vCPUs (AMD EPYC), summing to 34 s.", "Its runs, timed or not, include those on the perfect crystal, and any on an element, but not those behind its hull of competing phases."]}}